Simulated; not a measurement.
{"material": "amorphous Al₀.₇Sm₀.₃O₁.₅ on SiGe", "family": "amorphous insulators on silicon, germanium and other cubic channels", "design": {"channel": "SiGe", "host": "Al", "guest": "Sm", "share": 0.3, "nitrogen": 0}, "what": "one cell of amorphous Al₀.₇Sm₀.₃O₁.₅", "formula": "Al32Sm14O69", "method": "Quenched from the melt with the learned potential PET-MAD, which also gave the vibrations, and relaxed with its cell in r²SCAN (our DFT code). The gap with vibrations is from one snapshot, so its difference from the gap at rest is noisy. A gap is at Γ. It passes over one filled level for every 20 anions, and up to as many empty ones that are spread over fewer than ten atoms. Our DFT code is version 0.2.0, and VASP is version 6.6.1, in our patched build r10. PET-MAD gives forces in two ways, as the gradient of its energy and by a quicker direct prediction, which needn't agree with it. This cell was quenched with the gradient, and the glasses in the method's own check against measurements with the direct forces. The optical permittivity is from r²SCAN in VASP.", "check_against_measurements": {"summary": "This method failed its check, against internal photoemission from one group on 12 channels and photoemission from seven groups on silicon. Between channels, a change in the insulator's conduction edge over the channel's valence edge was 0.68 eV off (root mean square), where 0.5 was allowed and predicting no change gives 0.70. A change of insulator was 0.69 eV off for electrons, against 0.64, and 0.87 for holes, against 0.92. Without silica, both were about twice as far off as predicting no change. Against internal photoemission, the conduction edges of insulators other than silica lay 0.5 eV too low on silicon, on average, and 0.5 eV too high on germanium. Barriers for holes were 0.7 eV too high on average, and Al₂O₃'s and HfO₂'s on silicon 0.9 to 2.3 eV too high. Nine of the alloy channels weren't compared, SiGe among them. The channel's gap, which the barrier for electrons subtracts, is unchecked, as are the density, the permittivity and the bonds.", "properties": {}}, "known_limit": "Where our DFT code holds a lanthanide's 4f shell in the core, it uses pslibrary's PAW files with an added f projector. That projector was set by agreement with VASP, so a repeat in VASP isn't wholly independent.", "caveats": ["The learned potential treated Sm as Y. DFT has Sm with its 4f shell in the core, so the edges leave out any 4f levels.", "By our own rule, a cell is partly crystallised if its cations' strongest Bragg peak is over half a perfect crystal's. Glassy ones have 0.15 to 0.4 of it, and some lie between.", "The hybrid's gaps of these glasses can miss those of real films by about 2 eV either way. Silica's is 9.9 eV against a measured 8.9 (Afanas'ev and Stesmans, 2000)."], "quench_ps": 13.8, "partly_crystallised": false, "density_g_cm3": 4.595, "optical_permittivity_zz": 3.141, "gap_ev": {"r2scan": 4.412, "hse06": 5.421, "dielectric_dependent_pbe0": 6.814, "dielectric_dependent_pbe0_with_vibrations": 6.548}, "cations": {"Al": {"anions_around": 4.312, "median_bond_angstrom": 1.789}, "Sm": {"anions_around": 6.929, "median_bond_angstrom": 2.405}}, "largest_force_left_ev_angstrom": 0.032, "structure_from_learned_potential": {"lattice_angstrom": [[11.293, 0.0, 0.0], [0.0, 11.293, 0.0], [0.0, 0.0, 11.293]], "sites_fractional": [["O", 0.9764, 0.7053, 0.7242], ["Sm", 0.1205, 0.8119, 0.1338], ["Sm", 0.1319, 0.2782, 0.8777], ["O", 0.0345, 0.494, 0.2344], ["O", 0.5106, 0.4072, 0.9517], ["O", 0.5717, 0.583, 0.3142], ["O", 0.1911, 0.9688, 0.7875], ["Al", 0.4658, 0.4491, 0.0954], ["O", 0.3515, 0.3817, 0.1665], ["O", 0.4419, 0.3804, 0.7096], ["O", 0.9387, 0.3811, 0.661], ["O", 0.0239, 0.573, 0.4802], ["O", 0.8229, 0.4181, 0.0989], ["O", 0.6528, 0.8943, 0.6894], ["O", 0.3295, 0.2408, 0.8888], ["Al", 0.5046, 0.6089, 0.4514], ["Sm", 0.9869, 0.9253, 0.3878], ["O", 0.1443, 0.0316, 0.2936], ["O", 0.7997, 0.148, 0.1097], ["Sm", 0.9867, 0.0697, 0.1166], ["Al", 0.801, 0.3801, 0.5931], ["Al", 0.9258, 0.0704, 0.7734], ["Al", 0.8401, 0.1772, 0.3778], ["Sm", 0.5388, 0.9232, 0.0456], ["Al", 0.3255, 0.8877, 0.7982], ["O", 0.1794, 0.3734, 0.7138], ["Al", 0.6793, 0.1397, 0.8913], ["Al", 0.684, 0.692, 0.2744], ["Al", 0.8527, 0.2756, 0.0388], ["O", 0.1962, 0.2672, 0.2685], ["O", 0.3156, 0.749, 0.8582], ["O", 0.9013, 0.6451, 0.0519], ["O", 0.2419, 0.5095, 0.328], ["O", 0.3221, 0.855, 0.1979], ["O", 0.7998, 0.0228, 0.4037], ["Al", 0.9536, 0.8194, 0.6241], ["O", 0.686, 0.9825, 0.9232], ["O", 0.676, 0.5655, 0.9673], ["O", 0.4724, 0.4668, 0.5075], ["Sm", 0.2022, 0.0401, 0.6008], ["O", 0.044, 0.1628, 0.7192], ["Al", 0.6942, 0.8562, 0.8342], ["O", 0.3436, 0.0174, 0.4186], ["O", 0.0525, 0.5579, 0.8802], ["Al", 0.3271, 0.6201, 0.7825], ["O", 0.5725, 0.0053, 0.4706], ["O", 0.1536, 0.3999, 0.045], ["O", 0.4134, 0.9791, 0.8875], ["Al", 0.5335, 0.629, 0.9329], ["Al", 0.6649, 0.9506, 0.3523], ["Al", 0.9008, 0.537, 0.1654], ["Al", 0.4554, 0.1277, 0.469], ["O", 0.8259, 0.6157, 0.2895], ["O", 0.4841, 0.5896, 0.7864], ["O", 0.5845, 0.2125, 0.5438], ["Al", 0.9642, 0.6951, 0.8876], ["O", 0.3462, 0.1814, 0.5779], ["Al", 0.0058, 0.2454, 0.5875], ["Al", 0.1023, 0.1805, 0.3639], ["O", 0.2539, 0.601, 0.6451], ["O", 0.6756, 0.7527, 0.1337], ["Sm", 0.7255, 0.0578, 0.6015], ["Sm", 0.5261, 0.8367, 0.5595], ["O", 0.9645, 0.0117, 0.907], ["O", 0.6626, 0.3995, 0.672], ["Al", 0.1037, 0.5789, 0.3467], ["Al", 0.347, 0.2399, 0.2367], ["O", 0.2037, 0.6317, 0.1023], ["O", 0.5832, 0.7754, 0.9168], ["O", 0.8475, 0.233, 0.5289], ["O", 0.1501, 0.985, 0.0471], ["O", 0.8835, 0.7645, 0.4933], ["Sm", 0.0609, 0.5278, 0.6834], ["O", 0.4583, 0.2434, 0.3493], ["Al", 0.3894, 0.3828, 0.8573], ["O", 0.8125, 0.7626, 0.883], ["Sm", 0.2336, 0.7471, 0.5192], ["O", 0.7794, 0.4893, 0.4847], ["O", 0.5951, 0.3866, 0.1575], ["Sm", 0.6215, 0.1745, 0.175], ["O", 0.0454, 0.0969, 0.4933], ["O", 0.5781, 0.6472, 0.5822], ["O", 0.0693, 0.7917, 0.9437], ["Sm", 0.3468, 0.669, 0.2286], ["O", 0.4564, 0.6034, 0.0716], ["Al", 0.1701, 0.5403, 0.9822], ["O", 0.5535, 0.1695, 0.7877], ["O", 0.6522, 0.7997, 0.3823], ["Al", 0.5433, 0.5111, 0.6588], ["O", 0.9595, 0.8962, 0.2046], ["Al", 0.0992, 0.9388, 0.9093], ["O", 0.1156, 0.2989, 0.4853], ["O", 0.3485, 0.8735, 0.6396], ["O", 0.6109, 0.99, 0.2161], ["O", 0.1431, 0.731, 0.3341], ["O", 0.3735, 0.1017, 0.1784], ["Al", 0.1842, 0.4125, 0.1999], ["Al", 0.2981, 0.996, 0.2676], ["Al", 0.5571, 0.277, 0.6785], ["Al", 0.4389, 0.1304, 0.8935], ["O", 0.786, 0.1399, 0.7691], ["Al", 0.7561, 0.6954, 0.0142], ["O", 0.964, 0.1841, 0.2893], ["O", 0.9894, 0.2352, 0.992], ["Sm", 0.2875, 0.3638, 0.5568], ["O", 0.5479, 0.1327, 0.0044], ["O", 0.4005, 0.7181, 0.4265], ["O", 0.093, 0.8682, 0.5574], ["Sm", 0.6046, 0.3858, 0.3718], ["Al", 0.6756, 0.417, 0.0162], ["O", 0.7259, 0.2883, 0.9433], ["O", 0.8939, 0.9579, 0.6658], ["Al", 0.8713, 0.6133, 0.4466], ["O", 0.7191, 0.2505, 0.3252], ["O", 0.2911, 0.5034, 0.8833]]}, "structure_after_r2scan": {"lattice_angstrom": [[11.376, -0.103, 0.1], [-0.103, 11.467, -0.013], [0.1, -0.013, 11.282]], "sites_fractional": [["O", 0.9885, 0.7046, 0.7286], ["Sm", 0.1186, 0.8113, 0.1389], ["Sm", 0.1408, 0.2432, 0.8826], ["O", 0.0338, 0.4973, 0.2344], ["O", 0.5119, 0.42, 0.9524], ["O", 0.5727, 0.5896, 0.3148], ["O", 0.1998, 0.9834, 0.79], ["Al", 0.4678, 0.4573, 0.099], ["O", 0.3519, 0.3889, 0.1701], ["O", 0.4366, 0.3871, 0.7111], ["O", 0.9317, 0.3696, 0.663], ["O", 0.025, 0.5718, 0.4844], ["O", 0.8238, 0.4232, 0.1077], ["O", 0.6518, 0.8915, 0.6968], ["O", 0.3498, 0.2351, 0.8865], ["Al", 0.5012, 0.6033, 0.4521], ["Sm", 0.9671, 0.9236, 0.3961], ["O", 0.1363, 0.0349, 0.2898], ["O", 0.7874, 0.1439, 0.0776], ["Sm", 0.9798, 0.0683, 0.1175], ["Al", 0.7945, 0.3743, 0.5969], ["Al", 0.9274, 0.0611, 0.7726], ["Al", 0.8294, 0.1748, 0.378], ["Sm", 0.5388, 0.9125, 0.0422], ["Al", 0.3266, 0.8942, 0.7872], ["O", 0.1765, 0.3612, 0.7283], ["Al", 0.7163, 0.1285, 0.9302], ["Al", 0.6868, 0.6971, 0.2791], ["Al", 0.853, 0.2851, 0.0424], ["O", 0.1899, 0.27, 0.2683], ["O", 0.3111, 0.7521, 0.831], ["O", 0.905, 0.6509, 0.0576], ["O", 0.237, 0.5044, 0.3338], ["O", 0.3217, 0.8652, 0.2029], ["O", 0.7863, 0.0256, 0.4064], ["Al", 0.952, 0.8153, 0.6326], ["O", 0.7005, 0.9685, 0.9326], ["O", 0.6855, 0.5664, 0.9689], ["O", 0.4708, 0.4621, 0.504], ["Sm", 0.2007, 0.0486, 0.5904], ["O", 0.0397, 0.1548, 0.7113], ["Al", 0.7046, 0.8505, 0.8352], ["O", 0.3297, 0.0499, 0.4101], ["O", 0.055, 0.5638, 0.8919], ["Al", 0.3334, 0.6149, 0.7808], ["O", 0.5556, 0.0064, 0.4699], ["O", 0.1614, 0.3952, 0.0458], ["O", 0.4218, 0.9749, 0.8773], ["Al", 0.5432, 0.6191, 0.9312], ["Al", 0.6539, 0.9563, 0.3546], ["Al", 0.9016, 0.5426, 0.1694], ["Al", 0.4576, 0.1367, 0.4567], ["O", 0.8262, 0.6183, 0.2961], ["O", 0.4896, 0.5911, 0.7845], ["O", 0.5896, 0.2218, 0.5183], ["Al", 0.9718, 0.6984, 0.8925], ["O", 0.3734, 0.2023, 0.5808], ["Al", 0.9955, 0.2378, 0.5855], ["Al", 0.0936, 0.1786, 0.3606], ["O", 0.2584, 0.5819, 0.6461], ["O", 0.6814, 0.7534, 0.137], ["Sm", 0.7029, 0.0734, 0.6225], ["Sm", 0.5276, 0.8303, 0.5641], ["O", 0.9813, 0.0233, 0.9069], ["O", 0.6521, 0.3909, 0.6614], ["Al", 0.1032, 0.5761, 0.3489], ["Al", 0.3402, 0.2487, 0.2376], ["O", 0.2054, 0.6285, 0.1022], ["O", 0.5938, 0.7652, 0.9155], ["O", 0.8384, 0.2319, 0.5276], ["O", 0.155, 0.9908, 0.05], ["O", 0.8815, 0.7555, 0.5051], ["Sm", 0.0571, 0.5152, 0.6976], ["O", 0.4601, 0.2483, 0.3369], ["Al", 0.392, 0.3824, 0.8615], ["O", 0.8219, 0.7601, 0.8836], ["Sm", 0.2227, 0.7401, 0.5305], ["O", 0.7872, 0.482, 0.4863], ["O", 0.595, 0.3948, 0.1565], ["Sm", 0.5911, 0.1777, 0.1728], ["O", 0.0294, 0.0956, 0.489], ["O", 0.5823, 0.6376, 0.5775], ["O", 0.0733, 0.8008, 0.9423], ["Sm", 0.3483, 0.6739, 0.2332], ["O", 0.4615, 0.6088, 0.0712], ["Al", 0.1737, 0.5333, 0.9844], ["O", 0.5486, 0.154, 0.7463], ["O", 0.6536, 0.8068, 0.3835], ["Al", 0.5451, 0.505, 0.6582], ["O", 0.9523, 0.8912, 0.2066], ["Al", 0.1091, 0.9445, 0.9114], ["O", 0.1147, 0.287, 0.4897], ["O", 0.3418, 0.8855, 0.6277], ["O", 0.6013, 0.9915, 0.2178], ["O", 0.1472, 0.7248, 0.3368], ["O", 0.37, 0.1151, 0.1718], ["Al", 0.1832, 0.4146, 0.2003], ["Al", 0.2906, 0.0087, 0.26], ["Al", 0.5174, 0.2672, 0.6493], ["Al", 0.4579, 0.1246, 0.8716], ["O", 0.7945, 0.1336, 0.7896], ["Al", 0.7609, 0.6973, 0.0164], ["O", 0.9552, 0.184, 0.2893], ["O", 0.9911, 0.244, 0.0065], ["Sm", 0.2814, 0.3794, 0.5552], ["O", 0.562, 0.1285, 0.9846], ["O", 0.397, 0.7102, 0.4358], ["O", 0.087, 0.8739, 0.5614], ["Sm", 0.6213, 0.389, 0.373], ["Al", 0.6801, 0.4215, 0.0187], ["O", 0.7327, 0.3001, 0.9432], ["O", 0.8875, 0.947, 0.6762], ["Al", 0.8733, 0.6091, 0.4524], ["O", 0.7215, 0.244, 0.3044], ["O", 0.2968, 0.5047, 0.8858]]}, "run_times": ["r²SCAN and HSE06 on the channel's crystal in our DFT code (8 atoms): 40 s on 16 vCPUs (AMD EPYC).", "melt and quench of the insulator on the channel with PET-MAD, 10 runs (229 atoms): 768 to 1,662 s each on 16 vCPUs (AMD EPYC, Intel Xeon).", "r²SCAN relaxation of the stack in our DFT code, 10 runs (229 atoms): 138 to 386 s each on 16 vCPUs (AMD EPYC, Intel Xeon).", "melt, quench and vibrations of the glass with PET-MAD, on its energy's gradient, 6 runs (115 atoms): 4,129 to 4,262 s each on 4 vCPUs (AMD EPYC).", "r²SCAN relaxation of the glass in our DFT code, 6 runs (115 atoms): 127 to 180 s each on 16 vCPUs (AMD EPYC, Intel Xeon).", "levels of the glass in our DFT code, once with HSE06 and twice with dielectric-dependent PBE0, 6 runs (115 atoms): 174 to 303 s each on 16 vCPUs (AMD EPYC, Intel Xeon)."]}